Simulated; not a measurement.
{"formula": "Bi2(SO4)3", "space_group": "C2/c", "property": "thermal expansion", "method": {"name": "the quasi-harmonic approximation to first order (Grüneisen's relation), by finite displacements in r²SCAN", "program": "The DFT code for the forces and stresses, with our own scripts for the phonons and their sums", "known_error": "In our test of r²SCAN on 31 insulators without moments, mostly simple and all bonded in three dimensions, the mean coefficient near 300 K was typically 9% from the measured one, and nine in ten were within 20%, while the seven whose axes were compared, all uniaxial, were typically 1 × 10⁻⁶/K off along an axis and 4 at worst, which a crystal that expands more may exceed."}, "notes": ["The phonons are frozen waves at 2 special wavevectors, in supercells of up to 68 atoms, with the crystal pulled and pushed by up to 0.8%.", "The modes and the stiffness are kept as at 0 K, so above 300 K a real crystal's coefficient usually rises further than these do.", "The listed modes are at the volume of 0 K, and their Grüneisen parameters are for pressure from all sides. A single mode's is less sure than a group's, above all at a low frequency.", "Left out are defects, melting and other changes of phase, and any anharmonicity beyond the modes' shift with strain.", "A mean coefficient is over the directions, and at one temperature unless a range is named. The bulk moduli are Reuss's bound. Those at 0 and 300 K are the static lattice's at those temperatures' volumes, so they have only the softening that comes from swelling. The modes are grouped by frequency, and their Grüneisen parameters are weighted by heat capacity. Those, the thermal pressures and any compliances are at the volume of 0 K with zero-point motion, and the mean coefficient is the thermal pressure over three times the modulus there.", "Wavevectors q are in the reciprocal axes of the conventional cell.", "The vibrations are calculated without spin–orbit coupling, which can shift them with such heavy atoms.", "The remaining notes are on the crystal's structure and ground state.", "With spin–orbit coupling a gap in r²SCAN is usually too narrow, so it needn't be nearer the real one than the gap without."], "caution": "Some of these results are doubtful; see the notes after them.", "values": {"mean_linear_expansion_at_300_K_1e-6_per_K": 13.8, "expansion_by_axis_at_300_K_1e-6_per_K": {"a": 11.2, "b": 2.8, "c": 26}, "principal_expansions_at_300_K_1e-6_per_K": [2.8, 11.2, 27], "mean_linear_expansion_by_temperature_1e-6_per_K": {"100 K": 10.4, "200 K": 12.8, "300 K": 13.8, "400 K": 14.3, "500 K": 14.6, "700 K": null, "1000 K": null, "1300 K": null}, "mean_linear_expansion_from_300_to_1000_K_1e-6_per_K": null, "fully_quasi_harmonic_expansion_at_300_K_1e-6_per_K": null, "mean_gruneisen_parameter_at_300_K": 0.75, "mean_frequency_by_third_of_the_modes_cm-1": {"lowest": 106, "middle": 382, "highest": 939}, "gruneisen_parameter_by_third_of_the_modes": {"lowest": 1.2, "middle": 0.4, "highest": 0.1}, "part_of_mean_expansion_by_third_of_the_modes_1e-6_per_K": {"lowest": 10.5, "middle": 3.0, "highest": 0.3}, "thermal_pressure_at_300_K_MPa_per_K": 1.4, "zero_point_swelling_percent_of_volume": 0.7, "volume_at_300_K_Å3_per_atom": 14.51, "density_at_300_K_g_per_cm3": 4.75, "static_bulk_modulus_GPa": 38, "bulk_modulus_at_0_K_GPa": null, "bulk_modulus_at_300_K_GPa": null, "heat_capacity_at_constant_pressure_at_300_K_J_per_K_mol_atoms": 16.7, "specific_heat_at_300_K_J_per_g_K": 0.401, "calculated_wavevectors": [{"at": "q = (1, 0, 0)", "percent_of_zone": 50.0, "modes_as_cm-1_and_gruneisen_parameter": [[27, 0.0], [33, 3.6], [34, -0.4], [38, -1.2], [47, 1.4], [53, 1.7], [59, 3.3], [64, 1.5], [69, 2.8], [72, 1.2], [77, 0.4], [81, 2.3], [81, 4.3], [84, 1.2], [93, 0.9], [95, 1.6], [100, 1.0], [103, 1.7], [112, -0.6], [116, 0.6], [121, 1.0], [124, 0.0], [126, 1.2], [133, -0.3], [137, 1.2], [140, 1.2], [155, 0.9], [156, 1.5], [158, 1.4], [160, 1.1], [165, 0.5], [171, 0.13], [173, 0.16], [175, 0.62], [177, 0.63], [178, 0.75], [193, 1.7], [198, 1.57], [202, 0.49], [202, 1.11], [207, 0.82], [211, -0.75], [222, 0.63], [223, 1.7], [227, 0.39], [228, 0.88], [228, 1.02], [271, -0.05], [404, 0.1], [406, -0.43], [415, -0.2], [418, 0.39], [421, 0.4], [426, 0.47], [455, -0.04], [460, 0.31], [463, 0.08], [466, 0.08], [485, 0.63], [488, 0.67], [569, 0.02], [569, 0.05], [586, 0.16], [587, 0.01], [590, 0.05], [591, 0.11], [594, 0.13], [595, 0.2], [595, 0.18], [603, -0.18], [603, -0.11], [605, 0.24], [628, 0.27], [632, 0.09], [638, 0.07], [645, 0.31], [646, 0.47], [648, 0.06], [981, -0.05], [982, -0.03], [984, 0.2], [988, 0.2], [989, 0.21], [989, 0.01], [998, -0.12], [1009, -0.05], [1017, 0.04], [1035, 0.0], [1050, 0.11], [1059, 0.13], [1067, 0.23], [1067, 0.22], [1077, 0.38], [1090, 0.38], [1118, 0.49], [1130, 0.24], [1146, 0.23], [1149, 0.29], [1173, 0.28], [1182, 0.15], [1199, 0.14], [1208, 0.19]]}, {"at": "q = (1/2, 1/2, 0)", "percent_of_zone": 50.0, "modes_as_cm-1_and_gruneisen_parameter": [[32, 3.9], [44, 1.4], [49, 0.5], [51, 1.5], [58, 0.4], [60, 4.0], [62, 2.7], [69, 0.0], [72, 1.3], [78, 2.2], [79, 1.0], [81, 0.7], [82, 1.9], [90, 1.5], [95, 1.5], [104, 0.6], [106, 0.0], [107, 1.1], [109, 1.0], [116, 0.4], [121, 1.3], [126, 1.4], [134, 1.1], [139, 0.6], [147, 0.0], [147, 1.1], [152, 0.6], [153, 0.8], [156, 1.0], [158, 1.2], [158, 0.8], [162, 1.1], [169, 1.0], [175, 0.96], [188, 0.57], [195, 0.21], [197, 0.63], [203, 0.71], [205, 0.85], [207, 0.39], [211, 0.87], [217, 0.87], [217, 0.92], [220, 0.79], [233, 0.52], [239, 0.25], [255, 0.68], [271, 0.26], [406, -0.44], [411, -0.45], [414, 0.33], [414, 0.37], [424, 0.47], [425, 0.46], [458, -0.02], [458, 0.14], [459, 0.09], [467, 0.09], [483, 0.68], [484, 0.76], [578, 0.02], [579, 0.01], [581, 0.03], [583, 0.04], [586, 0.13], [591, 0.12], [592, 0.14], [594, 0.1], [599, 0.02], [601, 0.22], [605, 0.07], [606, -0.11], [630, 0.23], [631, 0.24], [638, 0.07], [639, 0.09], [644, 0.3], [644, 0.24], [981, -0.01], [981, -0.05], [986, 0.16], [987, 0.11], [989, 0.16], [989, 0.12], [1001, -0.03], [1004, 0.03], [1023, -0.05], [1025, 0.0], [1042, 0.24], [1046, 0.14], [1058, 0.11], [1068, 0.31], [1077, 0.3], [1093, 0.27], [1104, 0.07], [1105, 0.26], [1136, 0.22], [1141, 0.26], [1191, 0.24], [1200, 0.23], [1239, 0.25], [1244, 0.3]]}]}, "measured": ["Measured on Bi2(SO4)3 (phase not stated): density 5.08 g/cm³.", "Measured on Bi2(SO4)3 (phase not stated): density 5.1 g/cm³ (293 K)."], "structure": {"cell": {"a": 17.425, "b": 6.807, "c": 8.354, "beta": 101.54}, "sites": [["Bi", "8f", 0.1498, 0.1051, 0.0526], ["S", "4e", 0, 0.9294, 0.25], ["S", "8f", 0.189, 0.4088, 0.6937], ["O", "8f", 0.0214, 0.1907, 0.8993], ["O", "8f", 0.0694, 0.0558, 0.2439], ["O", "8f", 0.1424, 0.409, 0.1659], ["O", "8f", 0.1516, 0.2544, 0.5847], ["O", "8f", 0.1982, 0.3521, 0.8697], ["O", "8f", 0.2286, 0.056, 0.3262]], "relaxed_in": "r²SCAN", "starting_structure": "a calculated one from the Materials Project"}, "ground_state": {"method": "r²SCAN", "program": "dft", "energy_above_hull_meV_per_atom": 0, "magnetic_order": "none"}, "notes_on_the_results": {"notes": ["As a check, a set that samples the zone more coarsely (one special wavevector, in a supercell of 68 atoms) gives a mean coefficient of 13.8 × 10⁻⁶/K and a mean Grüneisen parameter of 0.75, both at 300 K. In one direction the two sets' coefficients differ by up to 2.5 × 10⁻⁶/K. Both sets were chosen from the lattice alone, since none of the learned potentials could guide the choice.", "By 700 K its length in one direction has changed by over 1.7%, beyond which this first-order theory isn't trusted. At face value, and if the crystal stays solid, its mean coefficients in 10⁻⁶/K are 15.0 at 700 K, 15.3 at 1000 K, 15.4 at 1300 K and an average of 14.8 from 300 to 1000 K, none of which is counted as a result.", "The full quasi-harmonic approximation, which lets the crystal soften as it swells, gives 17.6 × 10⁻⁶/K, which differs by over 15%, and so isn't counted as a result. In our test on alkali halides it was 30 to 60% above measurement in PBEsol, and 10 to 25% in r²SCAN, while the first-order value was within 10% in both. Here the full approximation takes each frequency as a straight line in the strain. In our test on seven cubic crystals, a fifth to a third of its rise over the first-order value came from that simplification.", "In the coarser set of wavevectors, the Grüneisen parameters of the groups of modes differ by up to 0.04, and their mean frequencies by up to 2%.", "Modes with a negative Grüneisen parameter cancel 4% of what the rest adds to the mean coefficient. In the coarser set that share is 7%.", "In so low a symmetry the expansion's principal directions needn't be the cell's axes. That of the lowest coefficient lies at 90° to a, 0° to b and 90° to c, and that of the highest at 88° to a, 90° to b and 14° to c. At the rate that holds at 300 K, β changes by −0.26° for each 1000 K.", "The bulk modulus changes far more steeply with the volume than a crystal's usually does. So only the static one is counted as a result, and the coefficients, which are divided by that at 0 K, are less sure.", "In DFT the crystal has no imaginary mode at the wavevectors that were calculated for these numbers, at the volume that it has at rest. It is stable throughout the zone in the learned potentials PET-OMAD, PET-MAD and PET-OMat, on structures that the potentials relaxed and DFT didn't.", "A separate calculation of its harmonic spectrum, by frozen waves, found no imaginary mode at its own wavevectors.", "The remaining notes are on the crystal's structure and ground state.", "Learned potentials relaxed some other structures of this formula and put them higher, and DFT didn't calculate them, so one may still be lower.", "Without spin–orbit coupling, a wide gap in r²SCAN of an oxide of Bi is typically within about 10% of the measured edge of absorption."]}, "run_times": {"this_property": ["The learned potential PET-OMAD, relaxation, and quasi-harmonic phonons in supercells (34-atom unit cell): 8.3 min on 16 vCPUs (AMD EPYC).", "The learned potential PET-MAD, relaxation, and quasi-harmonic phonons in supercells (34-atom unit cell): 9.1 min on 16 vCPUs (AMD EPYC).", "The learned potential PET-OMat, relaxation, and quasi-harmonic phonons in supercells (34-atom unit cell): 8.2 min on 16 vCPUs (AMD EPYC).", "r²SCAN single point, 698 runs: from 7 s (34 atoms, 50 k-points) to 2.2 min (68 atoms, 12 k-points) on 16 vCPUs, summing to 6.2 h.", "Together these used 106 vCPU-hours."]}}